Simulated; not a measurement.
{"formula": "Pb5Zr3Ti2O15", "space_group": "Cmm2", "property": "electric field gradients and quadrupole couplings", "method": {"name": "r²SCAN", "program": "dft", "known_error": "In our tests on 74 crystals, 83 quadrupole couplings of various elements lay typically 10% from the measured ones, and within 25% four times in five, though small ones can be far off."}, "notes": ["The gradients are for atoms at rest. Vzz is the tensor's principal value of largest size. A coupling is the size of eQVzz/h, for the isotope's tabulated quadrupole moment Q (Stone, IAEA, INDC(NDS)-0833, 2021). A site's number counts its element's sites in the structure's order.", "Spin–orbit coupling is left out, which can move the gradients at and beside Pb. In our tests it moved some heavy elements' by next to nothing, and Bi's in Bi₂Se₃ by over half.", "We haven't compared a gradient at Pb1, Pb2 and Pb3 with measurement, so the known error doesn't cover it.", "The remaining notes are on the crystal's structure and ground state.", "The gap in r²SCAN is typically 20 to 30% too narrow, by our tests."], "caution": "Some of these results are doubtful; see the notes after them.", "structure": {"cell": {"a": 5.692, "b": 28.485, "c": 4.302}, "sites": [["Pb", "2a", 0, 0, 0], ["Pb", "4e", 0, 0.2032, 0.013], ["Pb", "4e", 0, 0.3966, 0.0047], ["Zr", "2b", 0, 0.5, 0.5669], ["Zr", "4e", 0, 0.1037, 0.5698], ["Ti", "4e", 0, 0.2977, 0.5634], ["O", "2b", 0, 0.5, 0.1097], ["O", "4c", 0.25, 0.25, 0.6584], ["O", "4e", 0, 0.1043, 0.1116], ["O", "4e", 0, 0.2967, 0.157], ["O", "8f", 0.2369, 0.3457, 0.6531], ["O", "8f", 0.2477, 0.0516, 0.6506]], "relaxed_in": "r²SCAN", "starting_structure": "a calculated one from the Materials Project"}, "values": {"sites": {"Pb1": {"Vzz_1e21_V_per_m2": 4.98, "asymmetry": 0.87}, "Pb2": {"Vzz_1e21_V_per_m2": -10.4, "asymmetry": 0.1}, "Pb3": {"Vzz_1e21_V_per_m2": -8.51, "asymmetry": 0.85}, "Zr1": {"Vzz_1e21_V_per_m2": -1.76, "asymmetry": 0.16, "isotope": "91Zr", "quadrupole_coupling_size_MHz": 7.5, "highest_NQR_line_MHz": 2.24}, "Zr2": {"Vzz_1e21_V_per_m2": -1.08, "asymmetry": 0.69, "isotope": "91Zr", "quadrupole_coupling_size_MHz": 4.59, "highest_NQR_line_MHz": 1.28}, "Ti": {"Vzz_1e21_V_per_m2": 1.97, "asymmetry": 0.25, "isotope": "49Ti", "quadrupole_coupling_size_MHz": 11.8, "highest_NQR_line_MHz": 2.51}, "O1": {"Vzz_1e21_V_per_m2": -2.11, "asymmetry": 0.4, "isotope": "17O", "quadrupole_coupling_size_MHz": 1.31, "highest_NQR_line_MHz": 0.38}, "O2": {"Vzz_1e21_V_per_m2": 1.67, "asymmetry": 0.9, "isotope": "17O", "quadrupole_coupling_size_MHz": 1.03, "highest_NQR_line_MHz": 0.277}, "O3": {"Vzz_1e21_V_per_m2": -1.94, "asymmetry": 0.3, "isotope": "17O", "quadrupole_coupling_size_MHz": 1.2, "highest_NQR_line_MHz": 0.354}, "O4": {"Vzz_1e21_V_per_m2": -0.75, "asymmetry": 0.91, "isotope": "17O", "quadrupole_coupling_size_MHz": 0.467, "highest_NQR_line_MHz": 0.125}, "O5": {"Vzz_1e21_V_per_m2": -1.32, "asymmetry": 0.57, "isotope": "17O", "quadrupole_coupling_size_MHz": 0.816, "highest_NQR_line_MHz": 0.232}, "O6": {"Vzz_1e21_V_per_m2": 2.23, "asymmetry": 0.43, "isotope": "17O", "quadrupole_coupling_size_MHz": 1.38, "highest_NQR_line_MHz": 0.4}}}, "ground_state": {"method": "r²SCAN", "program": "dft", "energy_above_hull_meV_per_atom": 31, "magnetic_order": "none"}, "notes_on_the_results": {"notes": ["Where the asymmetry is near 1, Vzz's sign and axis say little.", "The remaining notes are on the crystal's structure and ground state.", "The crystal's relaxation began in space group Cm with 25 atoms in the primitive cell, and ended within 0.03 Å of the higher symmetry of space group Cmm2."]}, "run_times": {"this_property": ["r²SCAN single point with electric field gradients (25 atoms, 112 k-points): 25 s on 16 vCPUs (AMD EPYC)."]}}